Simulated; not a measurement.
{"formula": "BaMnSi2S6", "space_group": "C2/c", "property": "electric field gradients and quadrupole couplings", "method": {"name": "r²SCAN", "program": "dft", "known_error": "In our tests on 74 crystals, none a known magnet or with a U, 83 quadrupole couplings lay typically 10% from the measured ones, but small ones can be far off, and in four salts with nearly degenerate d orbitals Fe's Mössbauer splittings were mostly 1.6 to 3 times too large."}, "notes": ["The gradients are for atoms at rest. Vzz is the tensor's principal value of largest size. A coupling is the size of eQVzz/h, for the isotope's tabulated quadrupole moment Q (Stone, IAEA, INDC(NDS)-0833, 2021). A site's number counts its element's sites in the structure's order.", "The gradients are those of the magnetic state, whose order, uneven filling of the orbitals or slight distortion can give a site a gradient or an asymmetry that the structure's symmetry forbids. Where it makes a site's atoms differ, the largest is given. An NQR line leaves out the hyperfine field of that order, which would split it.", "The remaining notes are on the crystal's structure and ground state.", "r²SCAN can choose the wrong magnetic order, or give one to a crystal that really has none."], "caution": "The crystal's structure or ground state is in some doubt; see the notes after the results.", "structure": {"cell": {"a": 12.43, "b": 11.466, "c": 6.672, "beta": 107.33}, "sites": [["Ba", "4e", 0, 0.1928, 0.25], ["Mn", "4e", 0, 0.607, 0.25], ["Si", "8f", 0.2181, 0.0903, 0.7738], ["S", "8f", 0.1071, 0.4285, 0.1364], ["S", "8f", 0.1383, 0.0276, 0.0062], ["S", "8f", 0.1583, 0.2586, 0.696]], "relaxed_in": "r²SCAN", "starting_structure": "a calculated one from the Alexandria database"}, "values": {"sites": {"Ba": {"Vzz_1e21_V_per_m2": 9.25, "asymmetry": 0.29, "isotope": "137Ba", "quadrupole_coupling_size_MHz": 52.8, "highest_NQR_line_MHz": 26.8}, "Mn": {"Vzz_1e21_V_per_m2": -2.55, "asymmetry": 0.12, "Vzz_axis": "at 15° to its shortest bond (to S)", "isotope": "55Mn", "quadrupole_coupling_size_MHz": 20.4, "highest_NQR_line_MHz": 6.1}, "Si": {"Vzz_1e21_V_per_m2": -3.76, "asymmetry": 0.55}, "S1": {"Vzz_1e21_V_per_m2": 11.5, "asymmetry": 0.4, "isotope": "33S", "quadrupole_coupling_size_MHz": 19.3, "highest_NQR_line_MHz": 9.89}, "S2": {"Vzz_1e21_V_per_m2": 13.2, "asymmetry": 0.79, "isotope": "33S", "quadrupole_coupling_size_MHz": 22.1, "highest_NQR_line_MHz": 12.2}, "S3": {"Vzz_1e21_V_per_m2": 12.5, "asymmetry": 0.28, "isotope": "33S", "quadrupole_coupling_size_MHz": 20.9, "highest_NQR_line_MHz": 10.6}}}, "ground_state": {"method": "r²SCAN", "program": "dft", "energy_above_hull_meV_per_atom": 73, "magnetic_order": "antiferromagnetic"}, "notes_on_the_results": {"notes": ["By Löwdin's projections, Mn's d orbitals hold 5.31 electrons, and dxy + dx²−y² − (dxz + dyz)/2 − dz² is −0.03, with z along the axis of Vzz. These counts move charge from anions to cations, so they compare only between sites with like neighbours, and to about 0.03 electron. A positive imbalance makes Vzz more positive, but uneven p orbitals, which aren't counted, often outweigh it.", "The remaining notes are on the crystal's structure and ground state.", "Without a U, the gap in r²SCAN of a compound with moments on an open d shell can be several times too narrow."]}, "run_times": {"this_property": ["r²SCAN single point with electric field gradients (40 atoms, 54 k-points, spin-polarised): 44 s on 16 vCPUs (AMD EPYC).", "r²SCAN single point (40 atoms, 54 k-points, spin-polarised): 72 s on 16 vCPUs (AMD EPYC).", "Together these used 31 vCPU-minutes."]}}